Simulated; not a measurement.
{"formula": "Zr6NbZn", "space_group": "Fmmm", "property": "plasma frequency and Fermi velocity", "method": {"name": "r²SCAN", "program": "The DFT code and BoltzTraP2 26.3.1", "known_error": "In our tests on 28 metals, its plasma frequencies missed the measured ones by 13% in the median and were mostly too high, most of all in the magnets Fe and FeSn, at 1.7 and 2.6 times the measured."}, "notes": ["BoltzTraP2 interpolated the bands from 535 irreducible k-points. The sums over the Fermi surface are at 300 K, without spin–orbit coupling. The plasma frequency is Drude's, unscreened. All electrons are taken to have one mean free path λ, which isn't calculated. Correlations that make electrons heavier are left out."], "caution": "The crystal's structure or ground state is in some doubt; see the notes after the results.", "values": {"plasma_frequency_eV": 3.62, "rms_fermi_velocity_1e5_m_per_s": 3.14, "resistivity_times_mean_free_path_1e-16_ohm_m2": 12.6, "lowest_plasma_frequency_eV": 2.95, "highest_plasma_frequency_eV": 4.29, "resistivity_times_mean_free_path_along_best_axis_1e-16_ohm_m2": 9.24, "resistivity_times_mean_free_path_along_worst_axis_1e-16_ohm_m2": 17.1}, "structure": {"cell": {"a": 6.346, "b": 8.548, "c": 12.555}, "sites": [["Zr", "8i", 0, 0, 0.2539], ["Zr", "16j", 0.25, 0.25, 0.1173], ["Nb", "4a", 0, 0, 0], ["Zn", "4b", 0, 0, 0.5]], "relaxed_in": "r²SCAN", "starting_structure": "a calculated one from the Alexandria database"}, "ground_state": {"method": "r²SCAN", "program": "dft", "energy_above_hull_meV_per_atom": 124, "magnetic_order": "none"}, "notes_on_the_results": {"notes": ["The plasma frequency is 4.29 eV along a, 3.48 along b and 2.95 along c, with a root mean square of 3.62. On their own k-mesh, these sums have 1.08 states per eV and atom at the Fermi level.", "The resistivity times λ is 9.24 × 10⁻¹⁶ Ω m² along a, 13.9 along b and 17.1 along c, with a harmonic mean of 12.6.", "The remaining notes are on the crystal's structure and ground state.", "Started from a learned potential's guess instead, DFT relaxes the crystal into another form, with space group I4/mmm and 21.23 Å³ per atom, which is 55 meV per atom lower, and which the energy above the hull doesn't count."]}, "run_times": {"this_property": ["r²SCAN single point with band energies (8 atoms, 288 k-points, bands at 83 k-points): 17 s on 4 vCPUs (AMD EPYC).", "r²SCAN single point with band energies, 4 runs (8 atoms, 288 k-points): from 10 s (bands at 320 k-points) to 15 s (bands at 535 k-points) on 16 vCPUs (AMD EPYC), summing to 50 s.", "BoltzTraP2, band interpolation and Boltzmann transport, 3 runs (8 atoms): from 4 s (7 bands, 83 irreducible k-points) to 5 s (8 bands, 535 irreducible k-points) on 4 vCPUs (AMD EPYC), summing to 13 s.", "Together these used 15 vCPU-minutes."]}}